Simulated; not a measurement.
{"material": "amorphous Si₅₈B₃₂P₁₀ oxide", "nominal_atomic_percent": {"B": 11.07, "O": 65.4, "P": 3.46, "Si": 20.07}, "how_its_cells_were_made": "The learned potential PET-MAD-S 1.6 cooled 6 melts of about 99 atoms (starting temperature 3900 to 4500 K) at 110 to 120 K/ps, with its pressure corrected to DFT's, to 45% of their starting temperature, and then to 300 K in a few ps. VASP, in r²SCAN+rVV10 without spin, then relaxed each glass's atoms and volume at 0 K. Springs kept the hot anions from pairing. So fast a quench leaves more disorder than a real glass has, and the composition may really crystallise or unmix.", "caution": "Some of these results are doubtful; see the notes after them.", "cells": 6, "density": {"method": "The volume that VASP's r²SCAN+rVV10 gave after the learned potential's quench.", "known_error": "It was 4% from the measured density (root mean square) in 45 oxide glasses and dense films.", "caution": "Some of these results are doubtful; see the notes after them.", "g_per_cm3": 2.15, "notes_on_the_results": {"caution": ["In cells 1 and 3, 10 to 12% of the volume lies over 2.2 Å from any atom, where another cell of this glass has 2%. Such holes can put the density, the conductivity and the dielectric constants far under a dense film's."]}}, "thermal_conductivity": {"method": "Calculated by the harmonic theory of Allen and Feldman, in r²SCAN+rVV10 without spin, by our plane-wave PAW DFT code. That relaxed each cell's atoms again at its volume, to 0.003 eV/Å, and found its force constants by perturbation theory, at 500 eV and Γ. They were interpolated to 4×4×4 wavevectors, with the long-ranged forces of the Born charges. A mode's diffusivity sums its couplings to the others by the heat flux, and we gave that sum's delta function a Gaussian's standard deviation of 1.6 to 1.7 meV, which is four spacings of the lower half of the modes. The modes have Bose–Einstein statistics, and the structure is frozen at every temperature. Anharmonicity, the long free paths of sound waves, any electrons' heat and a film's interfaces are left out.", "known_error": "It usually reads low, and it failed its check on films. For about 55 bulk oxide glasses at room temperature, it gave a median 0.8 of the measured value, and 0.65 to 1.1 for eight in ten. About a quarter of those were measured as diffusivities, which we multiplied by our own heat capacities. For 19 oxide and nitride films the median was 0.8 too, but that range was 0.5 to 1.6, and it predicted the changes between one laboratory's films no better than assuming none. In–Zn and In–Ga–Zn oxides read 0.45 to 0.75, and no oxide of Hf or Zr could be checked. Other temperatures are nearly unchecked, and the cold values can be much lower still, as Si₃N₄'s was at 100 K.", "numerical_tests": "In tests on three to fourteen oxide cells each, other k-points, a higher cutoff or HSE06 moved the value at 300 K by under 2%. Twice the atoms moved Al₂O₃'s by 2%, and SiO₂'s by −1 ± 8%. VASP's force constants, with our own sum, agreed within 3% in two cells.", "cautions": ["Some of these results are doubtful; see the notes after them."], "at_300_k_w_per_m_k": 0.75, "its_standard_error_over_the_cells": 0.02, "by_cell_at_300_k_w_per_m_k": {"1": 0.675, "2": 0.738, "3": 0.762, "4": 0.805, "5": 0.746, "6": 0.774}, "thermal_diffusivity_at_300_k_mm2_per_s": 0.455, "by_temperature_w_per_m_k": {"100 K": 0.378, "150 K": 0.517, "200 K": 0.617, "250 K": 0.692, "300 K": 0.75, "400 K": 0.833, "500 K": 0.888, "600 K": 0.925}, "notes_on_the_results": {"cautions": ["In cell 2, some interpolated modes away from Γ are imaginary, and are left out."]}}, "minimum_thermal_conductivity": {"method": "Cahill and Pohl's formula, for comparison, with the speeds of sound from Voigt's averages of VASP's r²SCAN+rVV10 elastic constants. For those a learned potential proposed how the ions follow a strain.", "known_error": "For about 75 oxides and nitrides, the value at 300 K was a median 1.0 times the measured one, and 0.7 to 1.6 for eight in ten. Such cells' Young's moduli average about a fifth under the measured ones, so the speeds are probably a tenth low.", "longitudinal_and_transverse_speeds_km_per_s": [5.19, 3.11], "at_300_k_w_per_m_k": 0.97, "at_high_temperature_w_per_m_k": 1.1}, "thermodynamics": {"method": "Our harmonic sums over the same r²SCAN+rVV10 modes of our DFT code, at constant volume.", "known_error": "They weren't checked against measurements. They leave out anharmonicity, expansion, the glass transition and the configurational entropy.", "heat_capacity_j_per_g_k": {"100 K": 0.285, "150 K": 0.434, "200 K": 0.562, "250 K": 0.673, "300 K": 0.768, "400 K": 0.918, "500 K": 1.03, "600 K": 1.1}, "vibrational_entropy_at_300_k_j_per_k_and_mole_of_atoms": 14.1, "zero_point_energy_mev_per_atom": 112.0}, "vibrations": {"method": "Our sums over the same harmonic r²SCAN+rVV10 modes and Allen–Feldman diffusivities of our DFT code, with the cells pooled. A participation ratio is 1 where all atoms share a mode's energy equally.", "known_error": "They weren't checked against measurements. In four cells of various glasses, VASP's wavenumbers agreed within about 5 cm⁻¹ (root mean square). So small a cell describes the lowest band poorly, and overstates a localised mode's participation ratio.", "columns": ["per cent of the modes", "their mean diffusivity in mm²/s", "per cent of the conductivity at 300 K", "their mean participation ratio at Γ", "per cent of the infrared intensity at Γ, by the Born charges of every cell"], "by_wavenumber_per_cm": {"0 to 100": [7.4, 0.756, 21.4, 0.44, 0.0], "100 to 200": [10.9, 0.619, 25.3, 0.44, 0.1], "200 to 300": [9.9, 0.526, 18.1, 0.44, 0.5], "300 to 400": [11.1, 0.42, 14.4, 0.45, 2.5], "400 to 500": [10.5, 0.308, 8.8, 0.41, 7.3], "500 to 600": [6.1, 0.229, 3.2, 0.36, 3.2], "600 to 700": [7.0, 0.276, 3.5, 0.27, 3.5], "700 to 800": [5.5, 0.31, 2.5, 0.29, 3.1], "800 to 900": [5.0, 0.138, 0.8, 0.19, 4.2], "900 to 1000": [4.6, 0.075, 0.3, 0.13, 8.3], "1000 to 1100": [5.8, 0.15, 0.6, 0.14, 24.3], "1100 to 1200": [6.2, 0.226, 0.7, 0.18, 14.8], "1200 to 1300": [2.8, 0.133, 0.1, 0.12, 5.4], "1300 to 1400": [3.9, 0.222, 0.2, 0.11, 15.5], "1400 to 1500": [2.8, 0.273, 0.1, 0.09, 6.4], "1500 to 1600": [0.3, 0.098, 0.0, 0.05, 0.5], "2000 to 2100": [0.1, 0.044, 0.0, 0.02, 0.4]}}, "dielectric_response": {"method": "Perturbation theory in r²SCAN+rVV10 by our DFT code, on a shifted 2×2×2 mesh, with the ions' part from the harmonic modes at Γ. One soft mode can dominate that part in a cell, so these are medians over every cell.", "known_error": "These weren't themselves checked against measurements. In 356 oxide cells both constants were a median 2% above those of a method in VASP, whose static constant erred by about 25% against measured oxides. That one was 1.6 to 1.8 times too high for five of nine films with much La or Zr, and only 0.4 to 0.6 of the four highest measured constants, those of Nb₂O₅, SrTa₂O₆, LaLuO₃ and a bismuth borate.", "electronic_dielectric_constant": 2.17, "static_dielectric_constant": 3.89, "mean_born_charges_e": {"B": 2.26, "O": -1.56, "P": 3.32, "Si": 3.26}}, "notes_on_the_results": {"caution": ["In these cells, as last relaxed in r²SCAN+rVV10 by our DFT code, boron has only two neighbours within 2 Å at 1 of 66 sites. The learned potential's fast quench often leaves such atoms, which a real glass needn't have. In r²SCAN+rVV10, cells with them typically have a harmonic mode at 1,800 to 2,100 cm⁻¹, which cells without them lack."]}, "run_times": ["r²SCAN+rVV10 relaxation, perturbation theory with a field and Allen–Feldman sums in our DFT code, 6 runs (96 to 104 atoms): 356 to 668 s each on 16 vCPUs (AMD EPYC, Intel Xeon)."]}